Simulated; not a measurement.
{"formula": "HgCl2", "space_group": "Pnma", "property": "relaxed structure and ground state", "method": {"name": "r²SCAN", "program": "VASP 6.6.1", "in_general": "The crystal is relaxed with density functional theory in VASP, a plane-wave PAW code, using r²SCAN, a meta-GGA functional, with spin. DFT starts from a learned potential's guess (PET-MAD or PET-OMat) where that lies near the starting structure, and from the starting structure too where the guess goes far. A few collinear magnetic orders are tried wherever a moment survives, and the relaxation keeps the starting symmetry unless such an order lowers it. All this is at 0 K, for perfectly ordered crystals, without zero-point energy, spin–orbit coupling, a Hubbard U or long-range dispersion forces. VASP gives the energies, forces and stresses, and our own optimiser moves the atoms and the cell, with the stress corrected for the finite cutoff."}, "structure": {"cell": {"a": 12.877, "b": 6.041, "c": 4.35}, "sites": [["Hg", "4c", 0.1275, 0.25, 0.0532], ["Cl", "4c", 0.2673, 0.25, 0.3828], ["Cl", "4c", 0.4898, 0.25, 0.783]], "relaxed_in": "r²SCAN", "starting_structure": "a measured one from the Crystallography Open Database", "before_relaxation": {"space_group": "Pnma", "cell": {"a": 12.735, "b": 5.963, "c": 4.325}, "sites": [["Hg", "4c", 0.126, 0.25, 0.05], ["Cl", "4c", 0.255, 0.25, 0.406], ["Cl", "4c", 0.496, 0.25, 0.806]]}}, "values": {"volume_Å3_per_atom": 28.2, "density_g_per_cm3": 5.33, "formation_energy_eV_per_atom": -0.791, "cohesive_energy_eV_per_atom": 1.79, "band_gap_eV": 3.29, "least_direct_gap_eV": 3.29, "magnetic_order": "none"}, "measured": ["Measured at an unlisted temperature: a = 12.735 Å, b = 5.963 Å and c = 4.325 Å (Wyckoff, Crystal Structures, volume 1, 1963; COD 9009212). The relaxed volume is 3.0% larger. In the measured cell, the relaxed fractional coordinates put every atom within 0.19 Å of its measured place."], "notes_on_the_results": {"notes": ["Relaxed HgCl₂: space group Pnma, 12 atoms in the primitive cell, 28.20 Å³ per atom, 5.33 g/cm³", "Neighbours: Hg has 2 Cl at 2.30 Å (179° apart) [4 more Cl at 3.39 to 3.43 Å]. Cl1 has 1 Hg at 2.30 Å. Cl2 has 1 Hg at 2.30 Å.", "The strongest bonds, judged by their lengths, form separate HgCl₂ groups, and the shortest contact between those is Cl–Cl at 3.35 Å.", "DFT ends in this structure both from the starting structure and from a learned potential's guess.", "Formation energy: −0.791 eV per atom, from solid Hg (space group R-3m) and Cl₂ molecules.", "Cohesive energy: 1.79 eV per atom, from free atoms. The elements' own are Hg 0.45, Cl 1.28. These all leave out spin–orbit coupling, which usually lowers a free atom's energy more than a bound one's, and so would probably lower the crystal's cohesive energy by up to about 0.02 eV per atom.", "Magnetism: no moments survive from a start with parallel spins.", "Band gap (r²SCAN): 3.29 eV, direct, at Γ."]}, "run_times": {"this_calculation": ["VASP, r²SCAN single point, 2 runs (12 atoms, spin-polarised, light settings): 2.3 min (12 k-points) and 2.7 min (18 k-points) on 4 vCPUs (AMD EPYC).", "The learned potential PET-OMat, finite-difference Hessian to precondition DFT's relaxation, 3 runs (12 atoms): 10 to 14 s each on 4 vCPUs (Intel Xeon), summing to 36 s.", "VASP, r²SCAN relaxation, 2 runs (12 atoms, 12 k-points): 5.0 min (4 steps) and 7.9 min (8 steps) on 4 vCPUs (AMD EPYC).", "VASP, r²SCAN relaxation (12 atoms, 64 k-points, 3 steps): 4.5 min on 16 vCPUs (AMD EPYC).", "VASP, r²SCAN single point with band energies (12 atoms, 30 k-points, bands at 76 k-points): 4.4 min on 16 vCPUs (AMD EPYC).", "Together these used 3.6 vCPU-hours."]}}